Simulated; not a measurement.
{"material": "ZrNi₂Ga on ZnTe(001)", "family": "metallic compounds on III–V and II–VI semiconductors", "design": {"semiconductor": "ZnTe", "face": "(001)", "contact": "ZrNi2Ga"}, "name": "ZrNi₂Ga on ZnTe(001)", "semiconductor": "ZnTe", "semiconductor_face": "(001)", "contact": "ZrNi2Ga", "contact_structure": "relaxed from COD 1522464", "contact_space_group": "Fm-3m", "spin": "none, so any magnetic order is left out", "terminating_element": null, "segregated_element": null, "method": "Periodic cells of alternating semiconductor and contact, each with two interfaces and its own orientation of the contact, which takes the strain. The learned potential PET-MAD chose each cell's endings and arrangement. Our DFT code then relaxed all but the semiconductor's middle in r²SCAN (PAW, 480 eV). A barrier joins r²SCAN's Fermi level to the bulk's HSE06 band edges through the electrostatic potential in that middle, with spin–orbit coupling in the valence edge. It and the interface energy are means of the cell's two interfaces. The interface energy is against the bulk semiconductor and the strained contact, whose strain energy is the learned potential's, at the chemical potentials given, which are in the middle of any range that is left free, and against the pure element for any added atoms. That with no reservoir has each cell at the potentials that favour it least, of those that the two crystals allow. A relaxation has settled once its forces are under 0.12 eV/Å and the next step promises under 0.03 eV, or once they are under 0.35 eV/Å and two steps have gained under 0.03 eV.", "check_against_measurements": {"summary": "This method failed its comparison with measurements on such contacts. Against 47 published barriers of cleanly laid contacts on III–V crystals, nearly all pure metals and two on an antimony-covered face, it was 0.30 eV off (root mean square), and 0.19 eV too low on average. The difference between two contacts on one crystal was 0.22 eV off, which is worse than the 0.17 eV of predicting none, though the difference between two semiconductors under one metal did beat that. These compounds, the ordered alloys and interface energies are unchecked. So these values are this method's, and aren't known to be a real contact's.", "properties": {}}, "notes": ["every interface is clean and at 0 K; the search lets the outer 3 to 4 Å of each crystal mix, which for a reactive metal can take up most or all of the contact, as that may be only 11 Å thick", "the search is short and can miss the lowest arrangement, and the barriers have no image lowering or band bending", "the k-mesh is shifted to leave out the zone's centre, so states at a band's very edge aren't sampled; a negative barrier means that the Fermi level lies in the band, and its size is rough", "VASP supplied the band edges' small steps from the k-mesh to the true extrema, and the spin–orbit shift", "the comparison with measurements above has no II–VI crystal; in a separate one, electron barriers on ZnS, ZnTe and CdTe were nearly 0.4 eV too low"], "caution": "Some of these results are doubtful; see the notes after them.", "electron_barrier_eV": 0.77, "hole_barrier_eV": 1.19, "hse06_band_gap_eV": 1.96, "interface_energy_J_per_m2": 0.47, "interface_energy_with_no_reservoir_J_per_m2": 1.08, "values_are": "means over the cells", "cells_without_a_result": 0, "barrier_standard_error_eV": 0.2, "barrier_standard_error_is": "from these cells' scatter", "chemical_potentials_against_the_elements_eV": {"Zn": -0.57, "Te": -0.57, "Zr": -0.72, "Ni": -0.36, "Ga": -0.72}, "cells": [{"contact_face": "(100)", "contact_strains_percent": [0.9, 0.9], "area_angstrom2": 37.4, "formula": "Ga10Ni16Te16Zn14Zr10", "electron_barrier_eV": 0.96, "hole_barrier_eV": 0.99, "interface_energy_J_per_m2": 0.4, "k_mesh": [4, 4, 1], "largest_force_eV_per_angstrom": 0.119, "relaxation_settled": true, "thickest_mixed_layer_angstrom": 0.0, "contact_atoms": 36, "contact_atoms_over_3.6_angstrom_from_the_semiconductors": 28, "structure_from_the_learned_potential": {"lattice_angstrom": [[4.324, 4.324, 0.0], [-4.324, 4.324, 0.0], [-0.221, -0.015, 38.203]], "species": ["Zr", "Zr", "Ga", "Ga", "Ni", "Ni", "Ni", "Ni", "Ga", "Ga", "Zr", "Zr", "Te", "Te", "Zn", "Zn", "Te", "Te", "Zn", "Zn", "Te", "Te", "Zn", "Zn", "Te", "Te", "Zn", "Zn", "Te", "Te", "Zn", "Zn", "Te", "Te", "Zn", "Zn", "Te", "Te", "Zn", "Zn", "Te", "Te", "Zr", "Zr", "Ga", "Ga", "Ni", "Ni", "Ni", "Ni", "Ga", "Ga", "Zr", "Zr", "Ni", "Ni", "Ni", "Ni", "Ga", "Ga", "Zr", "Zr", "Ni", "Ni", "Ni", "Ni"], "cartesian_positions_angstrom": [[-4.118, 4.326, -15.382], [0.205, 4.328, -15.382], [-1.926, 6.489, -15.274], [-1.925, 2.165, -15.275], [2.318, 4.334, -13.874], [-2.006, 4.332, -13.874], [0.35, 2.162, -13.69], [0.355, 6.485, -13.683], [-4.139, 4.327, -12.538], [0.185, 4.326, -12.538], [-1.898, 6.488, -12.141], [-1.896, 2.164, -12.139], [-2.15, 4.328, -9.983], [2.173, 4.327, -9.983], [0.022, 4.325, -8.405], [-4.302, 4.325, -8.404], [0.001, 2.163, -6.888], [0.001, 6.487, -6.888], [2.162, 6.486, -5.35], [2.162, 2.162, -5.35], [-2.162, 4.324, -3.822], [2.162, 4.324, -3.822], [4.324, 4.324, -2.293], [0.0, 4.324, -2.293], [0.0, 2.162, -0.764], [0.0, 6.486, -0.764], [2.162, 6.486, 0.764], [2.162, 2.162, 0.764], [-2.162, 4.324, 2.293], [2.162, 4.324, 2.293], [4.324, 4.324, 3.822], [0.0, 4.324, 3.822], [0.0, 2.162, 5.35], [0.0, 6.486, 5.35], [2.162, 6.483, 6.866], [2.162, 2.159, 6.866], [2.16, 4.32, 8.405], [-2.163, 4.32, 8.405], [-0.003, 4.315, 9.923], [-0.002, 8.639, 9.923], [-0.009, 2.153, 11.503], [-0.008, 6.476, 11.504], [2.153, 2.171, 13.674], [2.155, 6.49, 13.675], [-0.005, 8.633, 14.079], [-0.002, 4.31, 14.079], [-2.164, 4.346, 15.217], [2.16, 4.342, 15.227], [-0.004, 2.138, 15.408], [-0.006, 6.462, 15.41], [2.155, 6.474, 16.807], [-2.169, 6.475, 16.808], [-0.004, 8.631, 16.924], [-0.008, 4.307, 16.924], [2.158, 4.312, 18.386], [-2.165, 4.311, 18.39], [-0.015, 6.471, 18.366], [-0.015, 2.147, 18.367], [-0.01, 8.633, 19.871], [-0.009, 4.309, 19.871], [2.147, 6.472, 19.869], [-2.176, 6.472, 19.869], [-0.02, 2.152, 21.354], [-0.02, 6.476, 21.351], [-2.18, 4.312, 21.381], [2.143, 4.312, 21.382]]}, "structure_relaxed_in_r2scan": {"lattice_angstrom": [[4.324, 4.324, 0.0], [-4.324, 4.324, 0.0], [-0.254, 0.046, 38.136]], "species": ["Zr", "Zr", "Ga", "Ga", "Ni", "Ni", "Ni", "Ni", "Ga", "Ga", "Zr", "Zr", "Te", "Te", "Zn", "Zn", "Te", "Te", "Zn", "Zn", "Te", "Te", "Zn", "Zn", "Te", "Te", "Zn", "Zn", "Te", "Te", "Zn", "Zn", "Te", "Te", "Zn", "Zn", "Te", "Te", "Zn", "Zn", "Te", "Te", "Zr", "Zr", "Ga", "Ga", "Ni", "Ni", "Ni", "Ni", "Ga", "Ga", "Zr", "Zr", "Ni", "Ni", "Ni", "Ni", "Ga", "Ga", "Zr", "Zr", "Ni", "Ni", "Ni", "Ni"], "cartesian_positions_angstrom": [[-4.267, 4.332, -15.328], [0.065, 4.289, -15.34], [-1.989, 6.503, -15.213], [-2.02, 2.178, -15.201], [2.166, 4.381, -13.873], [-2.151, 4.393, -13.871], [0.218, 2.075, -13.572], [0.217, 6.392, -13.606], [-4.249, 4.244, -12.492], [0.071, 4.253, -12.495], [-2.008, 6.474, -12.135], [-2.016, 2.15, -12.137], [-2.13, 4.322, -9.982], [2.194, 4.323, -9.982], [0.034, 4.331, -8.396], [-4.29, 4.332, -8.396], [0.007, 2.168, -6.874], [0.007, 6.492, -6.874], [2.162, 6.486, -5.35], [2.162, 2.162, -5.35], [-2.162, 4.324, -3.822], [2.162, 4.324, -3.822], [4.324, 4.324, -2.293], [0.0, 4.324, -2.293], [0.0, 2.162, -0.764], [0.0, 6.486, -0.764], [2.162, 6.486, 0.764], [2.162, 2.162, 0.764], [-2.162, 4.324, 2.293], [2.162, 4.324, 2.293], [4.324, 4.324, 3.822], [0.0, 4.324, 3.822], [0.0, 2.162, 5.35], [0.0, 6.486, 5.35], [2.16, 6.484, 6.874], [2.16, 2.157, 6.874], [2.146, 4.32, 8.396], [-2.179, 4.32, 8.402], [-0.017, 4.311, 9.92], [-0.023, 8.635, 9.925], [-0.018, 2.154, 11.509], [-0.012, 6.472, 11.507], [2.175, 2.118, 13.664], [2.17, 6.464, 13.676], [0.163, 8.608, 14.037], [0.134, 4.277, 14.022], [-1.969, 4.307, 15.191], [2.346, 4.286, 15.077], [-0.17, 2.095, 15.384], [-0.169, 6.436, 15.378], [2.148, 6.484, 16.77], [-2.184, 6.436, 16.76], [-0.004, 8.594, 16.872], [0.106, 4.278, 16.853], [2.19, 4.466, 18.481], [-2.099, 4.354, 18.323], [0.119, 6.409, 18.264], [0.045, 2.099, 18.247], [-0.001, 8.672, 19.84], [-0.013, 4.353, 19.833], [2.221, 6.566, 19.903], [-2.107, 6.517, 19.82], [0.143, 2.202, 21.25], [0.073, 6.53, 21.282], [-2.406, 4.4, 21.478], [1.943, 4.356, 21.424]]}}, {"contact_face": "(100)", "contact_strains_percent": [0.9, 0.9], "area_angstrom2": 93.5, "formula": "Ga25Ni40Te40Zn35Zr26", "electron_barrier_eV": 0.57, "hole_barrier_eV": 1.39, "interface_energy_J_per_m2": 0.53, "rough_electron_barriers_at_the_semiconductors_upper_and_lower_faces_from_the_field_in_its_middle_eV": [0.74, 0.41], "k_mesh": [4, 4, 1], "largest_force_eV_per_angstrom": 0.1, "relaxation_settled": true, "thickest_mixed_layer_angstrom": 0.0, "contact_atoms": 91, "contact_atoms_over_3.6_angstrom_from_the_semiconductors": 72, "structure_from_the_learned_potential": {"lattice_angstrom": [[4.324, 8.647, 0.0], [-8.647, 4.324, 0.0], [-5.534, -0.324, 38.428]], "species": ["Ga", "Zr", "Ga", "Ga", "Ga", "Ga", "Zr", "Zr", "Zr", "Zr", "Ni", "Ni", "Ni", "Ni", "Ni", "Ni", "Ni", "Ni", "Ni", "Ni", "Ga", "Zr", "Ga", "Ga", "Ga", "Ga", "Zr", "Zr", "Zr", "Zr", "Zr", "Te", "Te", "Te", "Te", "Te", "Zn", "Zn", "Zn", "Zn", "Zn", "Te", "Te", "Te", "Te", "Te", "Zn", "Zn", "Zn", "Zn", "Zn", "Te", "Te", "Te", "Te", "Te", "Zn", "Zn", "Zn", "Zn", "Zn", "Te", "Te", "Te", "Te", "Te", "Zn", "Zn", "Zn", "Zn", "Zn", "Te", "Te", "Te", "Te", "Te", "Zn", "Zn", "Zn", "Zn", "Zn", "Te", "Te", "Te", "Te", "Te", "Zn", "Zn", "Zn", "Zn", "Zn", "Te", "Te", "Te", "Te", "Te", "Zn", "Zn", "Zn", "Zn", "Zn", "Te", "Te", "Te", "Te", "Te", "Zr", "Zr", "Zr", "Zr", "Ga", "Ga", "Ga", "Ga", "Ga", "Zr", "Ni", "Ni", "Ni", "Ni", "Ni", "Ni", "Ni", "Ni", "Ni", "Ni", "Zr", "Zr", "Zr", "Zr", "Ga", "Ga", "Ga", "Ga", "Zr", "Ga", "Ni", "Ni", "Ni", "Ni", "Ni", "Ni", "Ni", "Ni", "Ni", "Ni", "Ga", "Ga", "Ga", "Ga", "Ga", "Zr", "Zr", "Zr", "Zr", "Zr", "Ni", "Ni", "Ni", "Ni", "Ni", "Ni", "Ni", "Ni", "Ni", "Ni"], "cartesian_positions_angstrom": [[-2.165, 8.583, -15.716], [0.015, 2.169, -15.722], [0.506, 5.186, -15.482], [3.829, 7.786, -15.487], [-3.004, 2.704, -15.46], [-5.649, 5.953, -15.47], [-4.961, 9.095, -15.451], [0.689, 8.257, -15.485], [-2.606, 5.742, -15.474], [-1.681, 11.499, -15.472], [-1.777, 0.922, -14.14], [-6.837, 7.753, -14.11], [-7.379, 4.694, -14.112], [-1.227, 3.956, -14.107], [2.178, 6.498, -13.896], [-3.684, 10.72, -13.738], [-0.613, 6.603, -13.76], [-4.328, 4.344, -13.812], [-4.193, 7.056, -13.716], [-0.09, 10.254, -13.696], [0.018, 2.166, -12.852], [-2.153, 8.659, -12.883], [0.861, 8.232, -12.684], [-5.16, 9.078, -12.663], [-2.551, 5.592, -12.659], [-6.066, 3.073, -12.655], [3.829, 8.067, -12.326], [0.517, 4.929, -12.329], [-5.932, 6.102, -12.233], [-2.677, 2.565, -12.237], [0.002, 2.173, -10.09], [-6.377, 8.424, -10.033], [2.066, 8.877, -10.037], [-6.605, 4.221, -10.022], [-2.049, 4.448, -10.026], [-2.16, 8.659, -10.026], [-0.12, 8.704, -8.45], [-4.199, 8.591, -8.448], [-4.329, 4.322, -8.465], [4.235, 8.55, -8.333], [0.083, 4.427, -8.336], [0.012, 10.837, -6.916], [-4.334, 6.457, -6.916], [-4.343, 10.743, -6.902], [0.001, 2.163, -6.892], [0.02, 6.553, -6.902], [2.162, 6.486, -5.35], [-2.162, 2.162, -5.35], [-2.162, 6.486, -5.35], [-2.162, 10.809, -5.35], [-6.486, 6.486, -5.35], [2.162, 8.647, -3.822], [-2.162, 4.324, -3.822], [-2.162, 8.647, -3.822], [-6.486, 4.324, -3.822], [-6.486, 8.647, -3.822], [-4.324, 8.647, -2.293], [0.0, 0.0, -2.293], [0.0, 4.324, -2.293], [0.0, 8.647, -2.293], [-4.324, 4.324, -2.293], [-4.324, 10.809, -0.764], [0.0, 2.162, -0.764], [0.0, 6.486, -0.764], [0.0, 10.809, -0.764], [-4.324, 6.486, -0.764], [-2.162, 6.486, 0.764], [-2.162, 10.809, 0.764], [-6.486, 6.486, 0.764], [2.162, 6.486, 0.764], [-2.162, 2.162, 0.764], [-2.162, 8.647, 2.293], [-6.486, 4.324, 2.293], [-6.486, 8.647, 2.293], [2.162, 8.647, 2.293], [-2.162, 4.324, 2.293], [0.0, 4.324, 3.822], [0.0, 8.647, 3.822], [-4.324, 4.324, 3.822], [-4.324, 8.647, 3.822], [-8.647, 4.324, 3.822], [0.0, 6.486, 5.35], [0.0, 10.809, 5.35], [-4.324, 6.486, 5.35], [-4.324, 10.809, 5.35], [0.0, 2.162, 5.35], [-6.485, 6.486, 6.847], [2.153, 6.462, 6.866], [-2.165, 2.164, 6.849], [-2.158, 6.477, 6.848], [-2.152, 10.828, 6.866], [2.161, 8.651, 8.379], [-2.166, 8.637, 8.377], [2.155, 4.288, 8.423], [-6.483, 4.358, 8.42], [-2.165, 4.319, 8.438], [-4.328, 12.864, 9.9], [-0.005, 8.642, 9.857], [-4.325, 8.752, 9.901], [0.002, 4.244, 9.935], [-4.335, 4.403, 9.935], [-4.32, 10.809, 11.466], [0.168, 6.437, 11.463], [-0.155, 10.848, 11.457], [-0.349, 2.024, 11.485], [-3.974, 6.62, 11.476], [-1.746, 6.984, 13.614], [-2.573, 1.646, 13.616], [0.56, 3.845, 13.673], [-4.881, 4.782, 13.658], [-1.296, 10.383, 13.971], [1.299, 6.902, 13.99], [-8.201, 5.185, 14.007], [-4.774, 7.784, 14.005], [-2.166, 4.319, 14.283], [-4.324, 10.808, 14.297], [2.746, 8.571, 15.043], [-2.744, 8.71, 15.013], [2.232, 4.91, 15.076], [-6.565, 3.732, 15.067], [-0.001, 8.642, 15.188], [-6.467, 6.47, 15.213], [-3.963, 3.063, 15.46], [-0.363, 5.537, 15.49], [-3.436, 6.107, 15.489], [-0.904, 2.55, 15.505], [1.49, 6.933, 16.788], [-1.546, 10.327, 16.756], [-4.766, 7.999, 16.808], [-8.207, 5.015, 16.81], [-1.641, 7.33, 16.814], [1.658, 9.95, 16.829], [-5.168, 4.833, 16.848], [0.872, 3.792, 16.866], [-2.176, 4.313, 17.169], [-4.327, 10.857, 17.139], [2.642, 5.301, 18.553], [0.009, 8.648, 18.222], [-6.811, 3.534, 18.525], [-0.761, 2.37, 18.307], [-3.556, 6.314, 18.232], [-6.438, 6.381, 18.351], [-0.219, 5.801, 18.306], [-3.132, 9.076, 18.573], [3.014, 8.342, 18.557], [-4.186, 2.824, 18.133], [-8.148, 5.227, 19.892], [-2.04, 4.435, 19.998], [-4.758, 7.767, 19.896], [1.366, 7.055, 19.877], [-1.327, 10.342, 19.832], [-4.27, 10.903, 20.045], [-2.727, 1.466, 19.876], [-4.949, 4.703, 19.876], [0.847, 3.873, 19.797], [-1.699, 7.36, 19.863], [3.039, 8.451, 21.404], [-3.57, 3.281, 21.642], [-6.352, 6.444, 21.252], [-0.232, 5.771, 21.27], [-3.029, 8.995, 21.427], [2.534, 5.16, 21.218], [0.118, 8.528, 21.5], [-6.867, 3.744, 21.45], [-0.905, 2.547, 21.302], [-3.413, 6.18, 21.584]]}, "structure_relaxed_in_r2scan": {"lattice_angstrom": [[4.324, 8.647, 0.0], [-8.647, 4.324, 0.0], [-5.567, -0.328, 38.454]], "species": ["Ga", "Zr", "Ga", "Ga", "Ga", "Ga", "Zr", "Zr", "Zr", "Zr", "Ni", "Ni", "Ni", "Ni", "Ni", "Ni", "Ni", "Ni", "Ni", "Ni", "Ga", "Zr", "Ga", "Ga", "Ga", "Ga", "Zr", "Zr", "Zr", "Zr", "Zr", "Te", "Te", "Te", "Te", "Te", "Zn", "Zn", "Zn", "Zn", "Zn", "Te", "Te", "Te", "Te", "Te", "Zn", "Zn", "Zn", "Zn", "Zn", "Te", "Te", "Te", "Te", "Te", "Zn", "Zn", "Zn", "Zn", "Zn", "Te", "Te", "Te", "Te", "Te", "Zn", "Zn", "Zn", "Zn", "Zn", "Te", "Te", "Te", "Te", "Te", "Zn", "Zn", "Zn", "Zn", "Zn", "Te", "Te", "Te", "Te", "Te", "Zn", "Zn", "Zn", "Zn", "Zn", "Te", "Te", "Te", "Te", "Te", "Zn", "Zn", "Zn", "Zn", "Zn", "Te", "Te", "Te", "Te", "Te", "Zr", "Zr", "Zr", "Zr", "Ga", "Ga", "Ga", "Ga", "Ga", "Zr", "Ni", "Ni", "Ni", "Ni", "Ni", "Ni", "Ni", "Ni", "Ni", "Ni", "Zr", "Zr", "Zr", "Zr", "Ga", "Ga", "Ga", "Ga", "Zr", "Ga", "Ni", "Ni", "Ni", "Ni", "Ni", "Ni", "Ni", "Ni", "Ni", "Ni", "Ga", "Ga", "Ga", "Ga", "Ga", "Zr", "Zr", "Zr", "Zr", "Zr", "Ni", "Ni", "Ni", "Ni", "Ni", "Ni", "Ni", "Ni", "Ni", "Ni"], "cartesian_positions_angstrom": [[-2.145, 8.587, -15.686], [0.032, 2.169, -15.704], [0.504, 5.183, -15.534], [3.855, 7.762, -15.536], [-3.02, 2.684, -15.493], [-5.645, 5.996, -15.503], [-4.981, 9.105, -15.501], [0.769, 8.197, -15.549], [-2.639, 5.731, -15.508], [-1.686, 11.54, -15.515], [-1.797, 0.935, -14.169], [-6.815, 7.784, -14.133], [-7.398, 4.657, -14.13], [-1.232, 3.965, -14.144], [2.17, 6.455, -13.903], [-3.676, 10.696, -13.738], [-0.646, 6.624, -13.815], [-4.338, 4.337, -13.869], [-4.177, 7.058, -13.707], [-0.121, 10.216, -13.759], [0.008, 2.173, -12.869], [-2.154, 8.641, -12.846], [0.848, 8.226, -12.739], [-5.141, 9.056, -12.694], [-2.56, 5.563, -12.694], [-6.056, 3.056, -12.687], [3.812, 8.07, -12.396], [0.507, 4.932, -12.396], [-5.946, 6.073, -12.3], [-2.704, 2.558, -12.296], [-0.003, 2.167, -10.092], [-6.398, 8.424, -10.082], [2.081, 8.874, -10.081], [-6.578, 4.206, -10.042], [-2.074, 4.448, -10.06], [-2.158, 8.648, -9.968], [-0.089, 8.69, -8.453], [-4.23, 8.61, -8.454], [-4.326, 4.329, -8.476], [4.262, 8.596, -8.312], [0.062, 4.383, -8.321], [0.013, 10.834, -6.903], [-4.334, 6.467, -6.901], [-4.347, 10.765, -6.89], [0.001, 2.165, -6.807], [0.024, 6.534, -6.89], [2.162, 6.486, -5.35], [-2.162, 2.162, -5.35], [-2.162, 6.486, -5.35], [-2.162, 10.809, -5.35], [-6.486, 6.486, -5.35], [2.162, 8.647, -3.822], [-2.162, 4.324, -3.822], [-2.162, 8.647, -3.822], [-6.486, 4.324, -3.822], [-6.486, 8.647, -3.822], [-4.324, 8.647, -2.293], [0.0, 0.0, -2.293], [0.0, 4.324, -2.293], [0.0, 8.647, -2.293], [-4.324, 4.324, -2.293], [-4.324, 10.809, -0.764], [0.0, 2.162, -0.764], [0.0, 6.486, -0.764], [0.0, 10.809, -0.764], [-4.324, 6.486, -0.764], [-2.162, 6.486, 0.764], [-2.162, 10.809, 0.764], [-6.486, 6.486, 0.764], [2.162, 6.486, 0.764], [-2.162, 2.162, 0.764], [-2.162, 8.647, 2.293], [-6.486, 4.324, 2.293], [-6.486, 8.647, 2.293], [2.162, 8.647, 2.293], [-2.162, 4.324, 2.293], [0.0, 4.324, 3.822], [0.0, 8.647, 3.822], [-4.324, 4.324, 3.822], [-4.324, 8.647, 3.822], [-8.647, 4.324, 3.822], [0.0, 6.486, 5.35], [0.0, 10.809, 5.35], [-4.324, 6.486, 5.35], [-4.324, 10.809, 5.35], [0.0, 2.162, 5.35], [-6.485, 6.483, 6.865], [2.152, 6.466, 6.89], [-2.164, 2.174, 6.877], [-2.159, 6.465, 6.877], [-2.151, 10.821, 6.892], [2.168, 8.656, 8.374], [-2.161, 8.628, 8.374], [2.137, 4.286, 8.412], [-6.453, 4.356, 8.411], [-2.156, 4.318, 8.448], [-4.303, 12.884, 9.898], [0.004, 8.638, 9.885], [-4.336, 8.723, 9.9], [-0.001, 4.245, 9.993], [-4.312, 4.393, 9.991], [-4.329, 10.804, 11.395], [0.194, 6.462, 11.476], [-0.169, 10.811, 11.461], [-0.297, 2.018, 11.506], [-4.008, 6.614, 11.499], [-1.752, 6.97, 13.631], [-2.555, 1.649, 13.632], [0.576, 3.847, 13.716], [-4.866, 4.806, 13.721], [-1.298, 10.399, 13.976], [1.293, 6.903, 14.022], [-8.209, 5.167, 14.042], [-4.764, 7.831, 14.038], [-2.159, 4.316, 14.247], [-4.316, 10.81, 14.236], [2.753, 8.552, 15.052], [-2.736, 8.725, 14.989], [2.258, 4.947, 15.11], [-6.582, 3.715, 15.068], [0.01, 8.676, 15.19], [-6.446, 6.467, 15.242], [-3.982, 3.031, 15.462], [-0.344, 5.53, 15.497], [-3.424, 6.155, 15.491], [-0.905, 2.538, 15.5], [1.43, 6.963, 16.818], [-1.519, 10.324, 16.77], [-4.756, 7.952, 16.85], [-8.189, 5.056, 16.835], [-1.664, 7.358, 16.838], [1.668, 9.946, 16.842], [-5.16, 4.802, 16.857], [0.88, 3.814, 16.861], [-2.186, 4.314, 17.081], [-4.335, 10.864, 17.078], [2.658, 5.33, 18.519], [-0.008, 8.683, 18.279], [-6.831, 3.475, 18.498], [-0.778, 2.417, 18.295], [-3.525, 6.256, 18.308], [-6.447, 6.4, 18.325], [-0.278, 5.774, 18.298], [-3.146, 9.125, 18.568], [3.04, 8.306, 18.502], [-4.165, 2.828, 18.186], [-8.171, 5.227, 19.89], [-2.075, 4.43, 19.92], [-4.764, 7.79, 19.902], [1.356, 7.03, 19.874], [-1.316, 10.372, 19.886], [-4.294, 10.914, 20.051], [-2.68, 1.421, 19.868], [-5.052, 4.734, 19.881], [0.867, 3.877, 19.776], [-1.686, 7.392, 19.869], [3.022, 8.438, 21.422], [-3.608, 3.279, 21.564], [-6.42, 6.486, 21.3], [-0.252, 5.716, 21.269], [-3.02, 9.036, 21.437], [2.526, 5.134, 21.278], [0.115, 8.555, 21.474], [-6.923, 3.728, 21.493], [-0.91, 2.631, 21.287], [-3.393, 6.122, 21.455]]}}], "notes_on_the_results": {"notes": ["in cells 1 and 2 the two interfaces together are rich in the semiconductor's anions, as the search could choose among a face's endings and add atoms; a real contact with fewer to draw on could have another barrier", "the search could add or remove atoms at the chemical potentials given, as if from a reservoir, and the interface energy includes what that gained; had the two crystals been their only source, with pure elements left over, the same cells would give 1.08 J/m², or less if those elements reacted in turn", "the calculated gap is 0.2 to 0.4 eV narrower than the measured one"]}, "run_times": ["structure search with the learned potential PET-MAD, 2 runs (66 to 166 atoms): 311 to 1,236 s each on 16 vCPUs (AMD EPYC, Intel Xeon).", "r²SCAN relaxation in our DFT code, 2 runs (66 to 166 atoms): 252 to 629 s each on 16 vCPUs (Intel Xeon).", "r²SCAN single point in our DFT code (66 atoms): 208 s on 16 vCPUs (AMD EPYC).", "r²SCAN single point in our DFT code (166 atoms): 245 s on 60 vCPUs (AMD EPYC)."]}